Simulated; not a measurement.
{"formula": "Na2IrF6", "space_group": "P4_2/mnm", "property": "electric field gradients and quadrupole couplings", "method": {"name": "r²SCAN", "program": "dft", "known_error": "These runs use the DFT code's usual PAW data, as the ground state did."}, "notes": ["The gradients are for atoms at rest. Vzz is the tensor's principal value of largest size. A coupling is the size of eQVzz/h, for the isotope's tabulated quadrupole moment Q (Stone, IAEA, INDC(NDS)-0833, 2021). A site's number counts its element's sites in the structure's order.", "Spin–orbit coupling is left out, which can move the gradients at and beside Ir. In our tests it moved some heavy elements' by next to nothing, and Bi's in Bi₂Se₃ by over half.", "The gradients are those of the magnetic state, whose order, uneven filling of the orbitals or slight distortion can give a site a gradient or an asymmetry that the structure's symmetry forbids. Where it makes a site's atoms differ, the largest is given. An NQR line leaves out the hyperfine field of that order, which would split it.", "The gradient at Ir depends on how its open d shell is filled, which spin–orbit coupling, left out here, can change. In our tests on four salts of Fe with nearly degenerate d orbitals, the splittings were mostly 1.6 to 3 times too large.", "The remaining notes are on the crystal's structure and ground state.", "The magnetic orders were compared without spin–orbit coupling, which is strong on Ir, and can change which is lowest.", "r²SCAN can choose the wrong magnetic order, or give one to a crystal that really has none."], "caution": "The crystal's structure or ground state is in some doubt; see the notes after the results.", "structure": {"cell": {"a": 4.983, "c": 10.082}, "sites": [["Na", "4e", 0, 0, 0.3338], ["Ir", "2a", 0, 0, 0], ["F", "4f", 0.2735, 0.2735, 0], ["F", "8j", 0.3155, 0.3155, 0.3549]], "relaxed_in": "r²SCAN", "starting_structure": "a calculated one from the Open Quantum Materials Database"}, "values": {"sites": {"Na": {"Vzz_1e21_V_per_m2": 0.57, "asymmetry": 0.79, "isotope": "23Na", "quadrupole_coupling_size_MHz": 1.42, "highest_NQR_line_MHz": 0.783}, "Ir": {"Vzz_1e21_V_per_m2": -42.9, "asymmetry": 0.13, "Vzz_axis": "along c", "isotope": "191Ir", "quadrupole_coupling_size_MHz": 846, "highest_NQR_line_MHz": 424}, "F1": {"Vzz_1e21_V_per_m2": 16.1, "asymmetry": 0.33}, "F2": {"Vzz_1e21_V_per_m2": 17.1, "asymmetry": 0.07}}}, "ground_state": {"method": "r²SCAN", "program": "dft", "energy_above_hull_meV_per_atom": 0, "magnetic_order": "ferromagnetic", "kind_of_order_is_decided_in_this_method": false}, "notes_on_the_results": {"notes": ["By Löwdin's projections in the DFT code, Ir's d orbitals hold 6.69 electrons, and dxy + dx²−y² − (dxz + dyz)/2 − dz² is −0.46, with z along the axis of Vzz. These counts move charge from anions to cations, so they compare only between sites with like neighbours, and to about 0.03 electron. A positive imbalance makes Vzz more positive, but uneven p orbitals, which aren't counted, often outweigh it.", "The gradient at Ir is less sure than the known error says.", "The remaining notes are on the crystal's structure and ground state.", "The magnetic order is undecided, since the lowest states are too close to rank with confidence.", "Without a U, the gap in r²SCAN of a compound with moments on an open d shell can be several times too narrow.", "We don't give the band gap with spin–orbit coupling, which is in doubt."]}, "run_times": {"this_property": ["r²SCAN single point with electric field gradients (18 atoms, 144 k-points, spin-polarised): 79 s on 4 vCPUs (Intel Xeon).", "r²SCAN single point (18 atoms, 144 k-points, spin-polarised): 37 s on 4 vCPUs (AMD EPYC).", "Together these used 7.7 vCPU-minutes."]}}